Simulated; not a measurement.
{"formula": "MgGa2O4", "space_group": "Imma", "property": "self-trapping of a carrier as a small polaron", "of": {"carrier": "electron"}, "method": {"name": "r²SCAN supercell at one k-point, searched from several distortions in PBEsol, with the carrier's self-interaction avoided by taking its energy from an orbital of the distorted, neutral cell and its forces from a run with a twentieth of it", "program": "VASP 6.6.1, with our DFT code for the permittivities", "known_error": "In 34 cases in oxides and halides, of which only three were free holes, it agreed with measurement on whether a carrier traps itself."}, "notes": ["A starting distortion around a single atom was calculated for Ga, and for no other element.", "Only a few of the crystal's bonds and sites were distorted, so a trap elsewhere isn't ruled out.", "The remaining notes are on the crystal's structure and ground state.", "The gap in r²SCAN is typically 20 to 30% too narrow, by our tests."], "caution": "The crystal's structure or ground state is in some doubt; see the notes after the results.", "values": {"trapping_energy_eV": 0.0}, "structure": {"cell": {"a": 5.814, "b": 5.898, "c": 8.241}, "sites": [["Mg", "4c", 0.25, 0.25, 0.25], ["Ga", "4a", 0, 0, 0], ["Ga", "4e", 0, 0.25, 0.6347], ["O", "8h", 0, 0.009, 0.2375], ["O", "8i", 0.2359, 0.25, 0.0003]], "relaxed_in": "r²SCAN", "starting_structure": "a calculated one from the Materials Project"}, "ground_state": {"method": "r²SCAN", "program": "our DFT code", "energy_above_hull_meV_per_atom": 6, "magnetic_order": "none"}, "notes_on_the_results": {"notes": ["The supercell has 84 atoms, and its images lie 10.1 Å apart. In that cell, at one mean-value k-point, away from Γ, VASP relaxed three starting distortions with PBEsol, in which none bound the electron, and then the likeliest of them with r²SCAN. In r²SCAN, at that k-point, the undistorted cell's lowest empty orbital is 50% on O and 49% on Ga, counting only what lies within spheres about the atoms, which would miss much of it if it is s-like.", "No self-trapped electron was found. From the likeliest starting structure it spread too far to count as localised in both functionals, even when the forces that it exerts on the atoms were artificially increased. So the trapping energy is given as 0. A large polaron, wider than the cell, isn't ruled out.", "The remaining notes are on the crystal's structure and ground state.", "The crystal lies 6 meV per atom above another structure of this formula, one from OQMD in space group P4_122."]}, "run_times": {"this_property": ["Our DFT code, r²SCAN single point (14 atoms, 4×4×4 k-mesh): 5 s on 4 vCPUs (Intel Xeon 6975P-C).", "Our DFT code, r²SCAN DFPT Γ-point phonons, permittivity and Born charges with their ground state (14 atoms, 4×4×4 k-mesh, further k-points of its own for the field's response): 25 s on 16 vCPUs (AMD EPYC).", "pydefect, finite-size charge corrections: 3 s on 4 vCPUs (AMD EPYC)."]}}